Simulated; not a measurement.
{"formula": "Li2MnCl4", "space_group": "Imma", "property": "electric field gradients and quadrupole couplings", "method": {"name": "r²SCAN+U (U = 1.7 eV on Mn)", "program": "dft", "known_error": "In our tests on 74 crystals, none a known magnet or with a U, 83 quadrupole couplings lay typically 10% from the measured ones, but small ones can be far off, and in four salts with nearly degenerate d orbitals Fe's Mössbauer splittings were mostly 1.6 to 3 times too large."}, "notes": ["The gradients are for atoms at rest. Vzz is the tensor's principal value of largest size. A coupling is the size of eQVzz/h, for the isotope's tabulated quadrupole moment Q (Stone, IAEA, INDC(NDS)-0833, 2021). A site's number counts its element's sites in the structure's order.", "The gradients are those of the magnetic state, whose order, uneven filling of the orbitals or slight distortion can give a site a gradient or an asymmetry that the structure's symmetry forbids. Where it makes a site's atoms differ, the largest is given. An NQR line leaves out the hyperfine field of that order, which would split it.", "The remaining notes are on the crystal's structure and ground state.", "In our tests on five chlorides and bromides, the gap in r²SCAN with a U was up to 1.5 eV too narrow.", "r²SCAN+U can choose the wrong magnetic order, or give one to a crystal that really has none."], "structure": {"cell": {"a": 7.358, "b": 7.492, "c": 10.462}, "sites": [["Li", "4c", 0.25, 0.25, 0.25], ["Li", "4e", 0, 0.25, 0.6398], ["Mn", "4a", 0, 0, 0], ["Cl", "8h", 0, 0.0152, 0.2391], ["Cl", "8i", 0.2399, 0.25, 0.002]], "relaxed_in": "r²SCAN+U (U = 1.7 eV on Mn)", "starting_structure": "a calculated one from the Materials Project"}, "values": {"sites": {"Li1": {"Vzz_1e21_V_per_m2": 0.041, "asymmetry": 0.25, "isotope": "7Li", "quadrupole_coupling_size_MHz": 0.04, "highest_NQR_line_MHz": 0.02}, "Li2": {"Vzz_1e21_V_per_m2": -0.037, "asymmetry": 0.78, "isotope": "7Li", "quadrupole_coupling_size_MHz": 0.035, "highest_NQR_line_MHz": 0.019}, "Mn": {"Vzz_1e21_V_per_m2": -2.15, "asymmetry": 0.23, "isotope": "55Mn", "quadrupole_coupling_size_MHz": 17.1, "highest_NQR_line_MHz": 5.09}, "Cl1": {"Vzz_1e21_V_per_m2": 4.53, "asymmetry": 0.59, "Vzz_axis": "at 48° to its shortest bond (to Li)", "isotope": "35Cl", "quadrupole_coupling_size_MHz": 8.94, "highest_NQR_line_MHz": 4.72}, "Cl2": {"Vzz_1e21_V_per_m2": -4.29, "asymmetry": 0.15, "Vzz_axis": "towards a neighbouring Li", "isotope": "35Cl", "quadrupole_coupling_size_MHz": 8.48, "highest_NQR_line_MHz": 4.26}}}, "ground_state": {"method": "r²SCAN+U", "program": "dft", "energy_above_hull_meV_per_atom": 0, "magnetic_order": "antiferromagnetic"}, "notes_on_the_results": {"notes": ["By Löwdin's projections, Cl1's p orbital along the axis of Vzz holds 1.87 electrons, and the two across it 1.93 each on average; Cl2's p orbital along the axis of Vzz holds 1.93 electrons, and the two across it 1.88 each on average. These counts move charge from anions to cations, so they compare only between sites with like neighbours, and to about 0.03 electron. In our tests an imbalance of under 0.2 electron followed the gradient poorly."]}, "run_times": {"this_property": ["r²SCAN+U single point with electric field gradients (28 atoms, 64 k-points, spin-polarised): 18 s on 16 vCPUs (AMD EPYC).", "r²SCAN+U single point (28 atoms, 64 k-points, spin-polarised): 45 s on 16 vCPUs (Intel Xeon).", "Together these used 17 vCPU-minutes."]}}